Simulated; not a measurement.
{"formula": "PaHCl2", "space_group": "P6_3/mmc", "property": "orbital make-up of the electronic states", "method": {"name": "r²SCAN+rVV10, with Löwdin's projections of the states", "program": "our DFT code", "known_error": "In our tests on 61 crystals, our DFT code and VASP agreed within 0.05 eV on a centre and 1 point on a share nine times in ten, but another choice of orbitals often changes a share by 10 to 60% of itself, and typically moves a centre by 0.1 eV, or by 0.3 for an early metal's d and 0.7 for a metal's p."}, "notes": ["Our DFT code projects the states on free atoms' orbitals, made orthogonal by Löwdin's method, and our own script averages over energy, so counts and shares are approximate.", "A shell's centre is the mean energy of the middle 80% of its filled states, over all its element's atoms, and its marks are the means around their 10% and 90% points. Its count includes its share of the bonds, so a formally empty shell has one too.", "Energies are from the Fermi level, and states are counted down to −12 eV, or −17 for Pa 6d and Cl 3p. A shell may have gaps between its marks, so its centre is a mean and needn't be a level. Weight in a distant band can pull a mark far out, and the centre too.", "In reality the 5f states of Pa are much changed by spin–orbit coupling and by correlation, which are left out, so their figures are only a rough guide.", "Densities of states are of both spins, and are converged to about 5%, except beside narrow peaks and in dips. Those at the Fermi level are averaged over about 0.1 eV, so beside a steep edge they take in its tail.", "The rest of the states lies in shells that aren't named, such as most elements' outer s, or in no orbital, as between the atoms. Most metals' empty p shells aren't projected on, so their neighbours' counts and shares take in part of that weight.", "The d shell of Pa is wide enough to take in part of the neighbours' states, so its weight in the filled states and at the Fermi level can be too high.", "The remaining notes are on the crystal's structure and ground state.", "Few compounds of Pa have been made, so a missing competing phase is likelier than usual.", "A partly filled 5f shell has several states in r²SCAN, and a calculation can end in one that is up to 0.1 eV per atom above the lowest, with another gap and another ranking of the magnetic orders. In our tests, r²SCAN's volumes for metals with moments on uranium, plutonium or americium ran from 6% too small to 15% too large.", "The ground state's moments on protactinium are the spins alone, without the orbital moments that spin–orbit coupling brings. The real moments on protactinium, and their order, may be quite different, and in many such metals they vanish.", "DFT can miss strong correlation in the 5f bands of protactinium, so the real states at the Fermi level may be quite different.", "Without a U, r²SCAN+rVV10 can turn an insulating oxide or halide with moments into a metal.", "r²SCAN+rVV10 can give a metal moments that are too large, or that the real one lacks, and can choose the wrong order."], "caution": "The crystal's structure or ground state is in some doubt; see the notes after the results.", "values": {"filled_shells": {"Pa 6d": {"electrons_per_atom": 1.9, "centre_eV": -5.67, "lower_mark_eV": -7.4, "upper_mark_eV": -1.2}, "Pa 5f": {"electrons_per_atom": 2.0, "centre_eV": -1.13, "lower_mark_eV": -5.5, "upper_mark_eV": -0.4}, "H 1s": {"electrons_per_atom": 1.0, "centre_eV": -5.6, "lower_mark_eV": -7.6, "upper_mark_eV": -4.7}, "Cl 3p": {"electrons_per_atom": 5.2, "centre_eV": -5.99, "lower_mark_eV": -7.1, "upper_mark_eV": -5.2}}, "states_at_the_fermi_level_per_eV_per_atom": 0.037, "mean_states_per_eV_per_atom_in_ranges_from_the_fermi_level": {"−1.5 to 0 eV": 0.33, "−0.3 to 0 eV": 0.13, "0 to 0.3 eV": 0.068, "0 to 1.5 eV": 1.25}, "shares_at_the_fermi_level_percent": {"Pa 5f": 60, "Pa 6d": 34, "Cl 3p": 3, "the rest": 3}, "states_at_the_fermi_level_per_eV_per_atom_of_its_element": {"Pa 6d": 0.051, "Pa 5f": 0.089, "H 1s": 0.0, "Cl 3p": 0.002}}, "structure": {"cell": {"a": 3.798, "c": 13.306}, "sites": [["Pa", "2b", 0, 0, 0.25], ["H", "2c", "1/3", "2/3", 0.25], ["Cl", "4f", "1/3", "2/3", 0.6088]], "relaxed_in": "r²SCAN+rVV10", "starting_structure": "a calculated one from the Alexandria database"}, "ground_state": {"method": "r²SCAN+rVV10", "program": "our DFT code", "energy_above_hull_meV_per_atom": 0, "magnetic_order": "ferromagnetic", "kind_of_order_is_decided_in_this_method": false}, "notes_on_the_results": {"notes": ["Within 1.5 eV of the Fermi level the density of states, per eV and atom and averaged over about 0.1 eV, is highest (3.07) at +1.45 eV. Unaveraged, it is under 0.002, as in a gap or a very light band, from about −4.38 to −0.93 eV.", "The remaining notes are on the crystal's structure and ground state.", "The magnetic order is undecided, since the lowest states are too close to rank with confidence."]}, "run_times": {"this_property": ["Our DFT code, r²SCAN+rVV10 single point with density of states (8 atoms, 363 k-points, 2,000-point k-mesh for the density of states, spin-polarised): 9 s on 16 vCPUs (AMD EPYC)."]}}